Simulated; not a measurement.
{"material": "amorphous SiO₂/largely crystalline HfO₂ with an oxide layer of Ho, at 10.9×10¹⁴ cations/cm²", "family": "thinner and thicker dipole layers between amorphous silica and largely crystalline hafnia", "design": {"dopant": "Ho", "codopant": null, "share": 50, "cations": 12}, "added_cations_1e14_per_cm2": {"Ho": 10.88}, "method": "Learned potentials made this structure. NEP89 quenched the two films, and PET-MAD relaxed them, and then, with every mass set to 25 u, melted the middle of the stack at 5000 K, held it at 3200 K for 4.5 ps, cooled it to 1400 K in 9 ps and then to 100 K, and relaxed it. r²SCAN in our DFT code at 500 eV (PAW, Γ point, dipole correction) then relaxed it for up to 12 steps, towards 0.12 eV/Å. Atoms tagged 0 stayed where the potentials put them, and those tagged 2 moved as one body. The undoped stacks' and crystalline oxides' values were calculated beforehand in our DFT code, with the same PAW files. A threshold shift is the vacuum step of a blank, which is the same stack with a layer of HfO₂, less this stack's. The learned potential is poor for open 4f shells, so it melted Y in place of Ho, and only the DFT relaxation tells the two apart. There Ho is trivalent, with its 4f electrons held in the core, so their levels are left out of the gap. The blank's layer has as many cations as this one. What HSE06 adds to the blank is taken from a blank with eight. No cell was tested for whether bonds still join the silica to the hafnia.", "check_against_measurements": "At this dose the method failed its check. With La, Al and Y, mean shifts from the blank were 0.37 V off, where predicting no shift gives 0.29, though the three came out in the measured order. From the stack with no layer, which wasn't the check's zero, they were 0.20 V off. The measured values were interpolated or scaled from other doses, and the other elements and quantities are unchecked at this one. No measured shift was compared for Ho.", "limits": "There is no silicon channel, gate metal or fixed charge, and the layer was put at the interface by hand. The potentials have no explicit long-range electrostatics. PET-MAD's energies favour large dipoles more than r²SCAN's do, so it probably exaggerates differences between layers. The slab's free faces can set its gap. The melt's height is fixed by an assumed volume for each oxide, which the added thickness mostly repeats.", "note": "This is one small glass. Its step scatters from glass to glass by 0.6 to 1.2 V, depending on the layer, so only the mean of many is a prediction. A state's shares are as our DFT code divides it among the atoms, and another division would give other shares.", "caution": "Some of these results are doubtful; see the notes after them.", "zero_of_the_shifts": "The blank only adds HfO₂ to HfO₂, which should shift nothing, yet its vacuum step lies 0.41 ± 0.05 V from that of the stack with no layer, for an unknown cause. So the zero of these shifts is unsure by about that much, and those from the blank were mostly more negative than the measured ones.", "threshold_shift_of_all_cells_V": {"mean": -0.715, "standard_error": 0.075, "cells": 128, "mean_from_the_stack_with_no_layer": -0.305}, "r2SCAN": {"vacuum_step_hafnia_less_silica_eV": 0.806, "slab_gap_eV": 2.892, "highest_filled_state_shares": {"Si": 0.0, "O": 0.95, "Hf": 0.04, "Ho": 0.0}, "lowest_empty_state_shares": {"Si": 0.4, "O": 0.59, "Hf": 0.0, "Ho": 0.02}, "threshold_shift_V": -2.411, "largest_force_left_eV_per_angstrom": 0.086, "dopants": {"Ho": {"effective_coordination_number": 5.06, "oxygen_bond_angstrom": 2.243, "share_of_its_oxygens_on_Si": 0.47, "share_of_its_oxygens_on_Hf": 0.39}}, "Si_O_Si_bridges": 40, "oxygens_on_one_Si": 15, "O_O_bonds": 0}, "structure_from_the_learned_potentials": {"cell_angstrom": [10.5, 10.5, 31.0], "elements": "Si Si Si O Si O Si O O O O Si Si Si Si O O Si O Si Si O O Si O Si O O Si O O Si O Si O Si Si O Si Si Si O O O O O O O O Si O O O O Si O O O O O O O O O O O O O O O O O O Hf Hf O O O O O O O O O Hf O O O O O O O O Hf O O O Hf O Hf O O Hf O Hf Hf Hf O O O Hf O O Hf Hf O O Hf O O Hf Hf O O O Hf Hf O O Hf Hf O Hf O O O O Hf Hf O O Hf O O O Ho O Ho O O O O Ho O O Ho O O Ho O O Ho O O Ho Ho Ho Ho Ho Ho O O O O", "tags": "101111000111011101011101101001101000010001110000010101001001000001010111211112112111222122212111221211221122222222112222112121111211212112121221111111111111111111111111111111", "positions_angstrom": [[2.738, 7.272, 11.661], [4.583, 10.281, 6.391], [5.29, 6.229, 11.154], [0.872, 8.887, 13.845], [7.161, 8.09, 15.444], [8.255, 4.174, 10.362], [7.96, 3.932, 8.777], [3.571, 0.845, 5.633], [2.392, 4.998, 7.895], [4.283, 3.702, 13.932], [5.88, 7.014, 9.882], [7.275, 4.226, 11.643], [2.43, 1.911, 6.15], [3.3, 1.092, 11.707], [4.631, 3.332, 10.568], [3.083, 0.653, 10.144], [4.439, 0.126, 7.994], [1.364, 5.825, 16.545], [9.932, 1.533, 7.65], [9.583, 3.366, 13.258], [9.248, 0.939, 11.669], [4.334, 7.137, 12.062], [4.771, 2.489, 9.172], [1.19, 9.754, 12.524], [4.513, 4.925, 10.5], [3.667, 1.329, 8.796], [2.827, 6.757, 10.105], [2.744, 3.464, 5.722], [8.448, 7.494, 6.948], [7.578, 9.541, 16.193], [2.023, 0.668, 12.617], [3.612, 7.319, 6.678], [1.921, 6.348, 12.685], [7.721, 10.218, 6.21], [0.664, 5.128, 6.029], [2.115, 6.365, 8.727], [6.062, 6.389, 8.417], [10.017, 2.365, 12.022], [2.249, 4.91, 6.27], [8.604, 1.15, 8.503], [9.87, 1.815, 6.046], [0.6, 5.269, 17.906], [5.544, 8.286, 15.269], [9.486, 7.357, 11.074], [9.361, 3.34, 5.708], [0.924, 1.578, 5.581], [7.606, 2.42, 8.318], [9.434, 7.773, 8.226], [8.337, 8.736, 5.908], [9.911, 7.149, 9.617], [4.711, 6.505, 7.556], [3.364, 2.781, 11.461], [7.852, 10.403, 7.822], [8.044, 0.85, 12.732], [9.651, 4.77, 6.452], [9.295, 4.494, 8.024], [0.584, 6.172, 9.241], [6.132, 10.405, 5.864], [3.072, 6.178, 5.622], [7.943, 3.706, 13.012], [4.128, 8.732, 6.092], [7.008, 7.414, 7.642], [8.808, 6.131, 6.118], [6.715, 4.896, 8.406], [2.352, 7.602, 7.688], [10.285, 10.182, 11.827], [8.712, 0.802, 5.466], [2.111, 8.767, 11.58], [2.51, 1.845, 7.777], [8.867, 0.931, 10.073], [6.582, 5.644, 11.944], [10.4, 4.738, 13.201], [8.68, 1.646, 25.46], [3.17, 6.883, 21.367], [8.34, 10.37, 21.408], [3.089, 10.212, 16.623], [9.748, 10.464, 19.952], [8.65, 3.397, 23.506], [9.777, 3.397, 19.843], [0.007, 8.56, 18.072], [0.995, 8.632, 25.534], [9.68, 6.737, 19.85], [4.509, 3.318, 19.959], [2.031, 5.149, 21.671], [4.804, 5.134, 23.99], [8.683, 8.638, 25.47], [8.647, 10.386, 23.514], [4.384, 10.471, 19.9], [5.924, 3.388, 23.694], [3.434, 1.639, 25.472], [8.652, 6.896, 23.504], [4.558, 8.616, 21.78], [0.68, 6.891, 23.705], [3.166, 3.394, 21.429], [2.021, 8.623, 21.648], [9.806, 5.111, 21.834], [3.435, 8.63, 25.46], [7.394, 6.888, 25.086], [4.563, 1.61, 21.876], [10.06, 5.142, 23.991], [1.802, 3.403, 19.873], [7.26, 5.082, 21.448], [7.388, 3.392, 25.086], [3.4, 6.868, 23.512], [8.34, 6.853, 21.359], [3.114, 10.341, 21.455], [10.06, 8.637, 24.003], [3.394, 10.391, 23.515], [3.395, 3.379, 23.506], [3.433, 5.125, 25.466], [10.06, 1.64, 23.998], [0.993, 1.64, 25.528], [0.99, 5.14, 25.524], [7.391, 10.39, 25.094], [5.789, 8.616, 20.022], [7.036, 6.91, 19.663], [0.672, 3.39, 23.708], [2.144, 10.386, 25.104], [6.244, 8.635, 25.518], [0.673, 10.387, 23.72], [8.39, 3.363, 21.326], [5.744, 5.084, 19.985], [6.239, 5.139, 25.515], [1.783, 10.334, 19.78], [8.68, 5.146, 25.457], [0.634, 5.116, 20.177], [5.753, 1.596, 20.12], [7.262, 8.622, 21.56], [7.255, 1.622, 21.567], [2.143, 6.882, 25.097], [0.568, 8.579, 20.113], [1.718, 6.888, 19.878], [4.803, 1.639, 23.996], [9.795, 8.593, 21.774], [6.241, 1.645, 25.519], [2.029, 1.61, 21.607], [4.482, 6.834, 19.767], [4.811, 8.634, 23.993], [0.538, 1.713, 20.192], [5.919, 10.389, 23.71], [8.511, 1.73, 17.097], [2.144, 3.386, 25.095], [5.926, 6.884, 23.695], [4.553, 5.158, 21.8], [5.238, 1.526, 17.992], [10.07, 6.994, 13.516], [9.768, 1.678, 21.866], [6.779, 3.14, 17.305], [9.728, 2.632, 14.677], [5.581, 4.966, 17.948], [8.212, 7.811, 14.246], [0.804, 1.642, 18.129], [1.263, 8.948, 16.182], [6.082, 3.118, 11.34], [6.406, 1.539, 15.363], [5.362, 10.273, 16.459], [7.019, 3.256, 19.606], [1.604, 4.45, 15.691], [2.971, 1.012, 18.258], [8.548, 4.46, 17.149], [7.231, 6.937, 16.579], [2.345, 4.365, 13.64], [2.644, 6.81, 16.672], [5.399, 8.766, 18.051], [8.535, 0.715, 14.945], [10.23, 3.156, 16.914], [9.053, 10.3, 17.872], [9.018, 6.451, 17.698], [4.914, 6.884, 17.173], [5.732, 2.222, 13.487], [4.641, 0.709, 12.441], [7.061, 10.359, 19.684], [0.195, 6.753, 15.767], [10.213, 10.363, 15.988]]}, "structure_after_r2SCAN": {"cell_angstrom": [10.5, 10.5, 31.0], "elements": "Si Si Si O Si O Si O O O O Si Si Si Si O O Si O Si Si O O Si O Si O O Si O O Si O Si O Si Si O Si Si Si O O O O O O O O Si O O O O Si O O O O O O O O O O O O O O O O O O Hf Hf O O O O O O O O O Hf O O O O O O O O Hf O O O Hf O Hf O O Hf O Hf Hf Hf O O O Hf O O Hf Hf O O Hf O O Hf Hf O O O Hf Hf O O Hf Hf O Hf O O O O Hf Hf O O Hf O O O Ho O Ho O O O O Ho O O Ho O O Ho O O Ho O O Ho Ho Ho Ho Ho Ho O O O O", "tags": "101111000111011101011101101001101000010001110000010101001001000001010111211112112111222122212111221211221122222222112222112121111211212112121221111111111111111111111111111111", "positions_angstrom": [[2.858, 7.139, 11.603], [4.583, 10.281, 6.391], [5.41, 6.148, 11.212], [1.072, 8.585, 13.711], [7.422, 7.697, 15.253], [8.308, 4.145, 10.346], [7.96, 3.932, 8.777], [3.571, 0.845, 5.633], [2.392, 4.998, 7.895], [4.596, 3.428, 13.776], [5.946, 6.934, 9.912], [7.374, 4.118, 11.666], [2.43, 1.911, 6.15], [3.365, 0.956, 11.661], [4.708, 3.243, 10.632], [3.034, 0.622, 10.095], [4.439, 0.126, 7.994], [1.629, 5.381, 16.306], [9.932, 1.533, 7.65], [9.753, 3.135, 13.191], [9.341, 0.773, 11.604], [4.442, 7.109, 12.047], [4.771, 2.489, 9.172], [1.298, 9.552, 12.456], [4.588, 4.836, 10.634], [3.667, 1.329, 8.796], [2.948, 6.63, 10.048], [2.744, 3.464, 5.722], [8.448, 7.494, 6.948], [7.823, 9.14, 16.024], [2.155, 0.45, 12.615], [3.612, 7.319, 6.678], [2.102, 6.13, 12.586], [7.721, 10.218, 6.21], [0.664, 5.128, 6.029], [2.115, 6.365, 8.727], [6.062, 6.389, 8.417], [10.127, 2.179, 11.905], [2.249, 4.91, 6.27], [8.604, 1.15, 8.503], [9.87, 1.815, 6.046], [0.862, 4.795, 17.646], [5.811, 7.868, 15.043], [9.472, 7.239, 11.088], [9.361, 3.34, 5.708], [0.924, 1.578, 5.581], [7.606, 2.42, 8.318], [9.434, 7.773, 8.226], [8.337, 8.736, 5.908], [9.896, 7.136, 9.623], [4.711, 6.505, 7.556], [3.41, 2.665, 11.482], [7.852, 10.403, 7.822], [8.116, 0.681, 12.636], [9.651, 4.77, 6.452], [9.295, 4.494, 8.024], [0.6, 6.205, 9.243], [6.132, 10.405, 5.864], [3.072, 6.178, 5.622], [8.108, 3.535, 12.968], [4.128, 8.732, 6.092], [7.008, 7.414, 7.642], [8.808, 6.131, 6.118], [6.715, 4.896, 8.406], [2.352, 7.602, 7.688], [10.386, 10.027, 11.799], [8.712, 0.802, 5.466], [2.178, 8.607, 11.433], [2.51, 1.845, 7.777], [8.925, 0.804, 10.024], [6.686, 5.533, 11.997], [10.614, 4.473, 13.108], [8.987, 1.095, 25.168], [3.482, 6.343, 21.074], [8.638, 9.832, 21.137], [3.354, 9.77, 16.414], [10.061, 9.925, 19.706], [8.957, 2.846, 23.214], [10.084, 2.858, 19.516], [0.284, 8.086, 17.809], [1.302, 8.081, 25.241], [10.008, 6.221, 19.586], [4.816, 2.784, 19.672], [2.34, 4.606, 21.373], [5.111, 4.583, 23.698], [8.99, 8.087, 25.177], [8.954, 9.834, 23.222], [4.68, 9.949, 19.605], [6.231, 2.837, 23.401], [3.741, 1.088, 25.18], [8.96, 6.345, 23.212], [4.86, 8.077, 21.477], [0.987, 6.34, 23.412], [3.473, 2.855, 21.14], [2.321, 8.081, 21.365], [10.111, 4.554, 21.53], [3.743, 8.078, 25.168], [7.701, 6.336, 24.794], [4.87, 1.064, 21.581], [10.367, 4.591, 23.699], [2.118, 2.852, 19.566], [7.569, 4.552, 21.149], [7.696, 2.841, 24.794], [3.708, 6.317, 23.22], [8.653, 6.32, 21.083], [3.423, 9.797, 21.171], [10.367, 8.086, 23.711], [3.702, 9.84, 23.223], [3.702, 2.828, 23.214], [3.741, 4.574, 25.174], [10.368, 1.089, 23.706], [1.3, 1.089, 25.236], [1.298, 4.589, 25.232], [7.698, 9.838, 24.802], [6.098, 8.081, 19.744], [7.382, 6.385, 19.347], [0.979, 2.839, 23.415], [2.452, 9.835, 24.811], [6.552, 8.084, 25.226], [0.98, 9.836, 23.428], [8.703, 2.833, 21.031], [6.048, 4.55, 19.706], [6.546, 4.588, 25.223], [2.089, 9.805, 19.502], [8.988, 4.595, 25.165], [0.947, 4.583, 19.894], [6.06, 1.06, 19.853], [7.562, 8.081, 21.276], [7.567, 1.09, 21.283], [2.45, 6.331, 24.805], [0.873, 8.042, 19.854], [2.04, 6.355, 19.587], [5.11, 1.088, 23.704], [10.095, 8.047, 21.495], [6.548, 1.094, 25.227], [2.337, 1.071, 21.325], [4.809, 6.305, 19.467], [5.119, 8.082, 23.701], [0.842, 1.168, 19.933], [6.226, 9.838, 23.417], [8.781, 1.274, 16.879], [2.451, 2.835, 24.803], [6.233, 6.333, 23.403], [4.859, 4.623, 21.498], [5.515, 1.029, 17.742], [10.322, 6.678, 13.427], [10.072, 1.156, 21.572], [7.036, 2.659, 17.075], [9.885, 2.303, 14.55], [5.87, 4.467, 17.665], [8.468, 7.499, 14.04], [1.055, 1.082, 17.858], [1.522, 8.546, 16.008], [6.201, 3.001, 11.297], [6.634, 1.122, 15.194], [5.613, 9.806, 16.275], [7.318, 2.727, 19.325], [1.854, 4.01, 15.437], [3.254, 0.553, 18.049], [8.798, 4.001, 16.971], [7.51, 6.497, 16.33], [2.66, 4.12, 13.467], [2.938, 6.327, 16.411], [5.677, 8.255, 17.789], [8.76, 0.339, 14.821], [10.483, 2.703, 16.778], [9.362, 9.847, 17.648], [9.251, 5.977, 17.495], [5.2, 6.384, 16.923], [5.999, 1.874, 13.36], [4.776, 0.55, 12.222], [7.374, 9.826, 19.4], [0.476, 6.347, 15.556], [10.459, 9.93, 15.756]]}, "notes_on_the_results": {"known_limit": "Where our DFT code holds a lanthanide's 4f shell in the core, it uses pslibrary's PAW files with an added f projector. That projector was set by agreement with VASP, so a repeat in VASP isn't wholly independent. "}, "run_times": ["melt and quench of 2 cells with the learned potential PET-MAD, 64 runs (174 atoms): 2,765 to 5,926 s each on 4 vCPUs (AMD EPYC, Intel Xeon).", "r²SCAN relaxation in our DFT code, 128 runs (174 atoms): 174 to 1,104 s each on 16 vCPUs (AMD EPYC, Intel Xeon).", "HSE06 single point in our DFT code, 4 runs (174 atoms): 585 to 1,023 s each on 16 vCPUs (AMD EPYC, Intel Xeon)."]}